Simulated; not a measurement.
{"formula": "BaAgGa2Al", "space_group": "I-4m2", "property": "electric field gradients and quadrupole couplings", "method": {"name": "r²SCAN", "program": "dft", "known_error": "In our tests on 74 crystals, 83 quadrupole couplings of various elements lay typically 10% from the measured ones, and within 25% four times in five, though small ones can be far off."}, "notes": ["The gradients are for atoms at rest. Vzz is the tensor's principal value of largest size. A coupling is the size of eQVzz/h, for the isotope's tabulated quadrupole moment Q (Stone, IAEA, INDC(NDS)-0833, 2021)."], "caution": "Some of these results are doubtful; see the notes after them.", "structure": {"cell": {"a": 4.509, "c": 11.248}, "sites": [["Ba", "2a", 0, 0, 0], ["Ag", "2c", 0, 0.5, 0.25], ["Ga", "4e", 0, 0, 0.3804], ["Al", "2d", 0, 0.5, 0.75]], "relaxed_in": "r²SCAN", "starting_structure": "a calculated one from the Alexandria database"}, "values": {"sites": {"Ba": {"Vzz_1e21_V_per_m2": 3.11, "asymmetry": 0.0, "isotope": "137Ba", "quadrupole_coupling_size_MHz": 17.7, "highest_NQR_line_MHz": 8.87}, "Ag": {"Vzz_1e21_V_per_m2": -1.75, "asymmetry": 0.0}, "Ga": {"Vzz_1e21_V_per_m2": -2.73, "asymmetry": 0.25, "isotope": "69Ga", "quadrupole_coupling_size_MHz": 11.3, "highest_NQR_line_MHz": 5.69}, "Al": {"Vzz_1e21_V_per_m2": -1.16, "asymmetry": 0.0, "Vzz_axis": "along c", "isotope": "27Al", "quadrupole_coupling_size_MHz": 4.11, "highest_NQR_line_MHz": 1.23}}}, "ground_state": {"method": "r²SCAN", "program": "dft", "energy_above_hull_meV_per_atom": 32, "magnetic_order": "none"}, "notes_on_the_results": {"notes": ["By Löwdin's projections, Al's p orbital along the axis of Vzz holds 0.71 electrons, and the two across it 0.69 each on average. These counts move charge from anions to cations, so they compare only between sites with like neighbours, and to about 0.03 electron. In our tests an imbalance of under 0.2 electron followed the gradient poorly.", "At Ba, Ag and Ga, a coarser mesh of k-points may change the gradient by up to a quarter, or by 0.04 × 10²¹ V/m² where it is small."]}, "run_times": {"this_property": ["r²SCAN single point with electric field gradients (5 atoms, 3,888 k-points): 13 s on 16 vCPUs (AMD EPYC).", "r²SCAN single point with electric field gradients (5 atoms, 1,600 k-points): 25 s on 4 vCPUs (AMD EPYC).", "r²SCAN single point (5 atoms, 864 k-points): 25 s on 4 vCPUs (AMD EPYC).", "Together these used 6.8 vCPU-minutes."]}}